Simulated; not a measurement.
{"formula": "KTbGeS4", "space_group": "P2_1", "property": "lattice thermal conductivity", "of": {"temperature_K": 300}, "method": {"name": "the phonons' Boltzmann equation with three-phonon, four-phonon and isotope scattering, and wave-like tunnelling between branches, on forces from r²SCAN+rVV10", "program": "Our DFT code, phono3py 4.13 and FourPhonon 1.3, with our own scripts for the force constants", "known_error": "In our test of r²SCAN near 300 K on 44 crystals that are bonded in three dimensions, it lay typically 13% above single crystals' measured values and 50% above polycrystals', and one in ten was off by a factor of 2."}, "notes": ["The conductivity is a mean over directions, for the perfect lattice as it is at 0 K, whether or not that survives to this temperature.", "The force constants were fitted to the forces in 142 randomly displaced supercells, with Born charges found by perturbation theory in our DFT code with r²SCAN.", "The strongest bonds set the cubic forces' share, which says little of a loosely held atom.", "The carriers' medians are weighted by the heat that each mode carries, and that of the free path needn't be the product of the other two. These medians follow whichever modes still carry the heat, so more scattering can raise them.", "The carriers' speed along a direction is only its part that way, and the figures that name no direction are of the mean.", "Branches are counted from the lowest at each wavevector.", "The phonons' mesh has 567 wavevectors, and a listed mode's share of the heat is that of all its equivalent wavevectors together. The modes nearest Γ also stand for the longer waves that the mesh misses, so their shares, and those of the lowest frequencies, depend on the mesh.", "Tunnelling between branches is in the conductivity, and is left out of the shares of the heat and of the medians.", "The 4f levels of Tb, which scatter phonons and hold heat in a real crystal, are left out.", "Wavevectors q are in the reciprocal axes of the conventional cell.", "Our tests of these vibrations against measurement had no crystal with a partly filled 4f shell in the core.", "The remaining notes are on the crystal's structure and ground state.", "Tb is calculated as trivalent, with its 4f electrons held in the core, so their moment and levels are left out. Its PAW file is pslibrary's, regenerated with an added f projector that was set by agreement with VASP.", "The gap in r²SCAN+rVV10 is usually too narrow, but the 4f levels that are left out, above all Pr's and Tb's, can really lie inside a wide gap, and make the real one narrower still."], "structure": {"cell": {"a": 6.466, "b": 6.64, "c": 8.518, "beta": 107.81}, "sites": [["K", "2a", 0.2389, 0, 0.4374], ["Tb", "2a", 0.2707, 0.0145, 0.9478], ["Ge", "2a", 0.2782, 0.4805, 0.1781], ["S", "2a", 0.0682, 0.4172, 0.9247], ["S", "2a", 0.0769, 0.478, 0.3415], ["S", "2a", 0.4714, 0.7413, 0.7767], ["S", "2a", 0.4854, 0.7517, 0.2067]], "relaxed_in": "r²SCAN+rVV10", "starting_structure": "a measured one from the Crystallography Open Database"}, "values": {"conductivity_W_per_m_K": 1.1, "conductivity_by_axis_W_per_m_K": {"a": 1.6, "b": 1.3, "c": 0.68}, "principal_conductivities_W_per_m_K": [0.57, 1.3, 1.6], "isotopically_pure_conductivity_W_per_m_K": 1.2, "conductivity_in_100_nm_grains_W_per_m_K": 0.89, "conductivity_by_axis_within_one_100_nm_grain_W_per_m_K": {"a": 1.2, "b": 1.1, "c": 0.53}, "frequency_below_which_heat_is_carried_in_100_nm_grains_cm-1": {"50%": 39, "90%": 134}, "percent_of_heat_by_the_lowest_three_branches_in_100_nm_grains": 78, "lattice_thermal_diffusivity_mm2_per_s": 0.75, "isochoric_heat_capacity_MJ_per_m3_K": 1.52, "heat_carriers": {"median_free_path_nm": 19, "median_speed_km_per_s": 2.1, "median_lifetime_ps": 8.1, "percent_of_heat_capacity_that_carries_half_the_heat": 0.67}, "heat_carriers_along_the_best_direction": {"median_speed_km_per_s": 1.8, "median_lifetime_ps": 8.2, "percent_of_heat_capacity_that_carries_half_the_heat": 0.34}, "heat_carriers_along_the_worst_direction": {"median_speed_km_per_s": 1.2, "median_lifetime_ps": 12, "percent_of_heat_capacity_that_carries_half_the_heat": 0.24}, "frequency_below_which_heat_is_carried_cm-1": {"50%": 33, "90%": 92}, "percent_of_heat_by_frequency_cm-1": {"0 to 20": 16, "20 to 40": 44, "40 to 60": 22, "60 to 80": 5, "80 to 100": 3, "100 to 120": 1, "120 to 140": 1, "140 to 160": 1, "160 to 180": 2, "over 180": 5}, "percent_of_heat_by_branch": {"1": 23, "2": 29, "3": 31, "4": 3, "5": 1, "6": 1, "7 to 42": 13}, "modes_that_carry_the_most_heat": [{"branch": 3, "at": "q = (1/9, 0, 0)", "equivalent_wavevectors": 2, "frequency_cm-1": 26, "speed_km_per_s": 4.5, "lifetime_ps": 40, "percent_of_heat": 6.2}, {"branch": 3, "at": "q = (0, 1/9, 0)", "equivalent_wavevectors": 2, "frequency_cm-1": 24, "speed_km_per_s": 4.1, "lifetime_ps": 23, "percent_of_heat": 2.8}, {"branch": 2, "at": "q = (1/9, 1/9, 0)", "equivalent_wavevectors": 4, "frequency_cm-1": 22, "speed_km_per_s": 2.7, "lifetime_ps": 27, "percent_of_heat": 2.4}, {"branch": 3, "at": "q = (1/9, 1/9, 0)", "equivalent_wavevectors": 4, "frequency_cm-1": 32, "speed_km_per_s": 3.9, "lifetime_ps": 13, "percent_of_heat": 2.4}, {"branch": 3, "at": "q = (0, 1/9, 1/7)", "equivalent_wavevectors": 4, "frequency_cm-1": 27, "speed_km_per_s": 3.5, "lifetime_ps": 12, "percent_of_heat": 1.8}, {"branch": 2, "at": "q = (0, 1/9, 0)", "equivalent_wavevectors": 2, "frequency_cm-1": 12, "speed_km_per_s": 2.2, "lifetime_ps": 49, "percent_of_heat": 1.7}, {"branch": 3, "at": "q = (1/9, 1/9, −1/7)", "equivalent_wavevectors": 4, "frequency_cm-1": 35, "speed_km_per_s": 3.9, "lifetime_ps": 8.3, "percent_of_heat": 1.6}, {"branch": 2, "at": "q = (1/9, 1/9, −1/7)", "equivalent_wavevectors": 4, "frequency_cm-1": 24, "speed_km_per_s": 2.7, "lifetime_ps": 15, "percent_of_heat": 1.5}], "heat_capacity_weighted_anharmonic_linewidth_percent_of_frequency": 3.0, "cubic_forces_at_classical_thermal_displacements_percent_of_harmonic": 18, "four_phonon_percent_of_heat_carrying_phonons_scattering": 11, "tunnelling_percent_of_conductivity": 11}, "ground_state": {"method": "r²SCAN+rVV10", "program": "our DFT code", "energy_above_hull_meV_per_atom": 0, "magnetic_order_without_4f_moments": "none"}, "notes_on_the_results": {"notes": ["The direction of the lowest principal value lies 1° from the normal to a and b.", "The conductivity would be 11% higher without four-phonon scattering, and unchanged in the relaxation-time approximation.", "Our own correction for the longest sound waves, which phono3py's mesh samples poorly, gives 13% of the conductivity.", "The grains' walls are taken to scatter every phonon. The conductivity in grains includes 0.13 W/(m K) of tunnelling, which was calculated again with the walls' scattering added to the modes' widths. The values by axis within one grain include tunnelling.", "Tunnelling isn't calculated again for the mean values without four-phonon scattering and with one isotope of each element, but is held at 0.13 W/(m K).", "By the fitted force constants, the lowest optical mode at Γ is 73 cm⁻¹, with 78% of its kinetic energy on K and 13% on Tb; and the lowest mode of the waves that double the cell, at q = (0, 0, 1/2), is 24 cm⁻¹, moving the atoms mostly along b, with 46% of its kinetic energy on Tb, 33% on S and 19% on Ge. Under 40 cm⁻¹ the fit can be off by tens of cm⁻¹, and can hide a weak instability. A mode can be low because its atoms are heavy, so these shares needn't show which atom is held most loosely.", "A separate calculation of its harmonic spectrum, by frozen waves, found no imaginary mode at its own wavevectors."]}, "run_times": {"this_property": ["Drawing of randomly displaced supercells: 2 s on 4 vCPUs (AMD EPYC).", "Our DFT code, r²SCAN+rVV10 single point, 146 runs: from 8 s (42 atoms, 6 k-points) to 30 s (70 atoms, 12 k-points) on 16 vCPUs (AMD EPYC), summing to 35 min.", "Our DFT code, r²SCAN DFPT permittivity and Born charges with their ground state (14 atoms, 48 k-points, 192-point k-mesh for the field's response in a reduced basis, 640-point k-mesh for the sum of the electric susceptibility): 2.8 min on 16 vCPUs (AMD EPYC).", "phono3py and FourPhonon, phonon Boltzmann transport with three-phonon scattering and randomly sampled four-phonon processes, after a fit of force constants to given forces (14 atoms, 567 three-phonon q-points): 7.0 min on 16 vCPUs (Intel Xeon).", "Together these used 12 vCPU-hours."]}}